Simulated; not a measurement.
{"title": "HCl breaking its H–Cl bond, on bare Pt(111)", "sort": "an etchant's dissociation", "process": "chemical etching, by neutral molecules or atoms in a vacuum, with no ions, light or solvent", "equation": "the surface + HCl(g) → Cl (on 3 Pt) + H (on 1 Pt)", "notation": "A star marks an atom that is bound to the rest of the solid, a dot a dangling bond, and (g) one molecule or atom in the gas.", "surface": "bare Pt(111).", "molecules": ["HCl, hydrogen chloride"], "series": [{"series": "A molecule breaks one of its bonds on a bare surface (the surface: bare Pt(111))", "what_changes": "the etchant", "here": "HCl"}, {"series": "A molecule breaks one of its bonds on a bare surface (the etchant: HCl)", "what_changes": "the surface and its site", "here": "bare Pt(111)"}], "method": {"slab": "The slab was cut from the bulk crystal, with 4 atomic layers. The lowest 2 are held at the bulk's places. For this record DFT relaxed all but the 32 held atoms of the slab's 64 (Pt₆₄), in a periodic cell of 11.10 by 11.10 Å at 120° (1.07 nm²) that is 22.5 Å high.", "dft": "Plane-wave PAW DFT, with a cutoff of 570 eV (around which the plane waves fade out), a 3×3 mesh of k-points centred on Γ, Gaussian smearing of 0.2 eV and a dipole correction. Each gas is one molecule in a box, at the same cutoff. Structures were converged on r²SCAN+rVV10's own forces, to 0.03 eV/Å unless a doubt says otherwise, by our optimiser, in which a learned potential only chooses the next point. Each energy is then a single point with a search for lower electronic states, magnetic ones included. The values in rev-vdW-DF2 and RPBE are such single points on r²SCAN+rVV10's structures, and not those methods' own minima or saddles. RPBE has no dispersion term, so can put a state that dispersion binds, as it does a large adsorbed molecule, far too high.", "search": "Paths were searched with the potential PET-MAD (PET-MAD-S 1.6, learned from r²SCAN without spin), with D3(BJ) added. From 1 choice of reacting atoms it relaxed 80 poses with the bonds half made, tried to climb from 2 of them to saddles, and drove the bonds from 10 other starts, and found 10 paths, repeats included. 3 of the lowest paths were then tried in DFT. The record gives one that runs downhill from the gas if there is one, and otherwise the lowest, preferring those without side reactions. A lower path, or another reaction altogether, may exist. Any barrier between the gas and the path's start wasn't searched for in DFT. Beside those counts, a second search from 22 new starts, with another learned potential, offered DFT one further path. The lowest product was sought from poses of the whole gas, and then by 416 relaxations in another learned potential, with the fragments set down at random sites or as in like cases' products. DFT relaxed 4 of the forms that those searches gave. The times that are listed leave out those searches' runs on the potentials.", "zero_point_terms": "They are harmonic, from the vibrations of 4 atoms at and around the reacting bonds, with all the others held.", "warnings": "The optimiser's points go through the program's interface for dynamics, which can warn of a trajectory's energy whenever the search jumps to an unrelated structure. A real change of electronic state at a given structure shows against its single point, and is then listed as a doubt."}, "known_errors": ["This sort of step hasn't been checked against measurements. Where 17 saddles from the same search were set against experiments, mostly for small molecules on silicon and metals, r²SCAN+rVV10's energy from the gas was off by 0.38 eV on average (70% of their mean size), and too low in 16. In a related check of 14 measured bonds of H, O, Cl and I atoms to metals, r²SCAN+rVV10 overbound by a mean 12% (28% in the four with a halogen), where RPBE erred by 5%.", "In a random 44 steps with a whole barrier, a harder search from another seed moved that by a mean 0.04 eV (3%), and lowered no highest saddle by over 0.05 eV, but in two it found only a barrier 0.3 or 0.5 eV (5 or 48%) higher. Of eight with a partial or stray path, it lowered one by 1.05 eV (75% of those barriers' mean). Of 11 with no barrier, it gave a saddle in one. ", "Energies are electronic ones, extrapolated to no smearing, with no zero-point, thermal or entropy terms and no spin–orbit coupling. They hold for this slab and coverage, and the slab's size wasn't varied for this case."], "doubts": ["Some of these results are doubtful; see the notes after them."], "reacting_bonds": {"mechanism_searched": "One H–Cl bond parts. The halves were drawn towards open atoms of the surface, but are free to end anywhere, or to part further.", "site_and_mechanism": "with Cl drawn to Pt and H to Pt", "bonds_to_break": ["Cl65–H66"], "pairs_that_the_search_drew_together": ["Pt49–Cl65", "Pt50–H66"]}, "outcome": "No barrier was found along this path. DFT followed it downhill to the reacted state. It starts 0.35 eV below the reactants apart, with the gas's nearest atom 2.8 Å from one of the surface's. That took a rough scan of the bonds' lengths out of a shallow minimum, which rose by no more than 0.01 eV.", "values": [{"quantity": "barrier from the path's start to its end", "definition": "No saddle was found, in r²SCAN+rVV10. The other methods didn't test that.", "eV": {"r²SCAN+rVV10": 0.0}}, {"quantity": "adsorption energy", "definition": "The energy of the path's start less that of the reactants apart. It's negative where the gas binds, before it reacts. Only places near the reacting sites were searched.", "eV": {"r²SCAN+rVV10": -0.35, "rev-vdW-DF2": -0.25, "RPBE": 0.19}, "agreement": "The slab's 2 methods with dispersion agree on the sign, and span 0.10 eV, or 29% of r²SCAN+rVV10's value. RPBE, without dispersion, has the opposite sign to r²SCAN+rVV10.", "zero_point_term_to_add_eV": {"r²SCAN+rVV10": 0.02}}, {"quantity": "reaction energy", "definition": "The energy of the path's end less that of the reactants apart. It's negative where the step releases energy. The product is the minimum in which this path ends, and may not be the lowest.", "eV": {"r²SCAN+rVV10": -1.29, "rev-vdW-DF2": -0.93, "RPBE": -0.19}, "agreement": "The slab's 2 methods with dispersion agree on the sign, and span 0.36 eV, or 28% of r²SCAN+rVV10's value. RPBE, without dispersion, has the same sign as r²SCAN+rVV10.", "zero_point_term_to_add_eV": {"r²SCAN+rVV10": 0.04}}], "notes": ["A separate search over sites and conformers found no product of this equation alone that lies more than 0.05 eV below this path's."], "states": {"about": "All of these are r²SCAN+rVV10's, unless a key names another method. An atom's number is its place in the cell, and a bonded neighbour is any atom within about 1.3 times the sum of the covalent radii, which at a saddle can be a mere contact. Energies count from the surface before the step, with any arriving gas far away. Stiff vibrations are the harmonic ones above 1300 cm⁻¹, of the atoms around the reacting bonds alone. Where a molecule has no bound empty level, its LUMO is a state of its box. A d band's centre is taken from 10 eV below the Fermi level to 5 eV above. The dipole is the whole cell's, and is positive where its positive end is on top.", "in_order": [{"state": "the surface before the step", "is": "a minimum", "bonded_neighbours_Å": {"Pt49": "9 Pt at 2.78 to 2.79", "Pt50": "9 Pt at 2.78 to 2.79"}, "bader_charges_e": {"Pt49": -0.05, "Pt50": -0.05}, "work_function_eV": 5.82, "d_band_centres_from_the_fermi_level_eV": {"Pt49": -2.43, "Pt50": -2.42}, "dipole_e_Å": 0.0}, {"state": "the arriving gas", "is": "a molecule of HCl", "lengths_Å": {"Cl65–H66": 1.28}, "stiff_vibrations_per_cm": [2973], "bonded_neighbours_Å": {"Cl65": "H66 1.28", "H66": "Cl65 1.28"}, "bader_charges_e": {"Cl65": -0.29, "H66": 0.29}, "homo_lumo_gap_eV": {"r²SCAN+rVV10": 7.77}}, {"state": "the path's start", "is": "a minimum", "energy_eV": -0.35, "lengths_Å": {"Cl65–H66": 1.3, "Pt49–Cl65": 2.77, "Pt50–H66": 2.75}, "stiff_vibrations_per_cm": [2719], "bonded_neighbours_Å": {"Pt49": "Cl65 2.77, 9 Pt at 2.78 to 2.81", "Pt50": "9 Pt at 2.76 to 2.80", "Cl65": "H66 1.30, Pt49 2.77", "H66": "Cl65 1.30"}, "bader_charges_e": {"Pt49": 0.01, "Pt50": -0.11, "Cl65": -0.26, "H66": 0.32, "sum over the atoms from the gas": 0.07}, "work_function_eV": 5.56, "dipole_e_Å": 0.16}, {"state": "the path's end", "is": "a minimum", "energy_eV": -1.29, "lengths_Å": {"Cl65–H66": 4.32, "Pt49–Cl65": 2.46, "Pt50–H66": 1.54}, "stiff_vibrations_per_cm": [2320], "bonded_neighbours_Å": {"Pt49": "Cl65 2.46, 9 Pt at 2.66 to 2.99", "Pt50": "H66 1.54, 9 Pt at 2.70 to 2.89", "Cl65": "Pt53 2.46, Pt49 2.46, Pt52 2.47", "H66": "Pt50 1.54"}, "bader_charges_e": {"Pt49": 0.06, "Pt50": -0.01, "Cl65": -0.32, "H66": 0.04, "sum over the atoms from the gas": -0.28}, "work_function_eV": 5.61, "dipole_e_Å": 0.11, "other_bonds_since_the_reactants": "Pt52–Cl65 and Pt53–Cl65 formed"}]}, "structures": {"about": "Positions in Å of the reacting groups and the atoms that hold them, with the vacuum along +z. The minima and saddles are r²SCAN+rVV10's. The slab is periodic in its plane, so two bonded atoms may be printed a cell apart.", "the path's start": "Pt49 0.01 6.39 12.82; Pt50 -1.39 8.82 12.79; Pt52 1.40 3.98 12.79; Pt53 2.79 6.40 12.78; Cl65 -0.09 6.68 15.57; H66 -0.53 7.85 15.23", "the path's end": "Pt49 -0.10 6.46 12.79; Pt50 -1.41 8.84 12.95; Pt52 1.39 3.88 12.79; Pt53 2.89 6.47 12.79; Cl65 1.40 5.62 14.55; H66 -1.42 8.89 14.49"}, "notes_on_the_results": {"doubts": ["The program warned of the electronic state or energy of the surface before the step (unconfirmed nonmagnetic state).", "The program warned of the electronic state or energy of the path's start (unconfirmed nonmagnetic state).", "The program warned of the electronic state or energy of the path's end (unconfirmed nonmagnetic state)."]}, "run_times": ["search for the step's paths with the learned potential PET-MAD and D3(BJ) (66 atoms): 445 s on 16 vCPUs (AMD EPYC).", "starts for a second search with the learned potential PET-MAD and D3(BJ) (66 atoms): 151 s on 8 vCPUs (AMD EPYC).", "searches for saddles and their ends with a learned potential, and not DFT (66 atoms): 13 s on one shared H100.", "single points on a second search's paths with the learned potential PET-MAD and D3(BJ) (66 atoms): 21 s on 4 vCPUs (AMD EPYC).", "r²SCAN+rVV10 relaxation, with the learned potential PET-MAD choosing the steps, 6 runs (64 to 66 atoms): 184 to 727 s each on 16 vCPUs (AMD EPYC, AMD EPYC 9755, Intel Xeon 6975P-C).", "r²SCAN+rVV10 single point, with a search for lower electronic states, 8 runs (64 to 66 atoms): 1,555 to 3,206 s each on 16 vCPUs (AMD EPYC, AMD EPYC 9755, Intel Xeon, Intel Xeon 6975P-C).", "r²SCAN+rVV10 relaxation of a molecule in the DFT code, with the learned potential PET-MAD choosing the steps (2 atoms): 14 s on 8 vCPUs (AMD EPYC).", "r²SCAN+rVV10 single point of a molecule in the DFT code, with a search for lower electronic states (2 atoms): 14 s on 8 vCPUs (AMD EPYC).", "r²SCAN+rVV10 search for saddles and their ends in the DFT code, with the learned potential PET-MAD choosing the steps (66 atoms): 4,297 s on 16 vCPUs (Intel Xeon).", "rev-vdW-DF2 single point of a molecule in the DFT code, with a search for lower electronic states (2 atoms): 11 s on 8 vCPUs (AMD EPYC).", "RPBE single point of a molecule in the DFT code, with a search for lower electronic states (2 atoms): 6 s on 8 vCPUs (AMD EPYC).", "rev-vdW-DF2 single point, with a search for lower electronic states (64 atoms): 943 s on 16 vCPUs (Intel Xeon).", "RPBE single point, with a search for lower electronic states (64 atoms): 487 s on 16 vCPUs (Intel Xeon).", "rev-vdW-DF2 single points on 2 structures in the DFT code, with a search for lower electronic states (66 atoms): 2,001 s on 16 vCPUs (Intel Xeon).", "RPBE single points on 2 structures in the DFT code, with a search for lower electronic states (66 atoms): 1,273 s on 16 vCPUs (Intel Xeon).", "r²SCAN+rVV10 force constants by finite differences in the DFT code, 3 runs (64 to 66 atoms): 433 to 1,298 s each on 16 vCPUs (AMD EPYC).", "r²SCAN+rVV10 force constants by finite differences in the DFT code (2 atoms): 23 s on 8 vCPUs (AMD EPYC)."]}